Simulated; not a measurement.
{"formula": "CuGa2O4", "space_group": "Imma", "property": "band gap and magnetic moments under pressure", "method": {"name": "r²SCAN, from cells of slightly less and more volume with the shape and atoms relaxed, at 0 K", "program": "dft", "known_error": "In our tests of r²SCAN on nine mostly stiff crystals without moments, the gap's dE/d ln V was on average 1.0 eV from the measured one and its dE/dP 7 meV per GPa, though a soft crystal's error per GPa can be many times that, and those tests say nothing of a magnet's slopes."}, "notes": ["The remaining notes are on the crystal's structure and ground state.", "r²SCAN can choose the wrong magnetic order, or give one to a crystal that really has none."], "caution": "The crystal's structure or ground state is in some doubt; see the notes after the results.", "structure": {"cell": {"a": 5.672, "b": 5.782, "c": 8.718}, "sites": [["Cu", "4c", 0.25, 0.25, 0.25], ["Ga", "4a", 0, 0, 0], ["Ga", "4e", 0, 0.25, 0.6403], ["O", "8h", 0, 0.0148, 0.2329], ["O", "8i", 0.2354, 0.25, 0.9866]], "relaxed_in": "r²SCAN", "starting_structure": "a calculated one from the Materials Project"}, "values": {"gap_slope_with_pressure_meV_per_GPa": -8.0, "gap_slope_with_log_volume_eV": 1.59, "least_direct_gap_slope_with_log_volume_eV": 1.41, "log_moment_slope_with_log_volume": 0.07, "hydrostatic_bulk_modulus_GPa": 197}, "ground_state": {"method": "r²SCAN", "program": "dft", "energy_above_hull_meV_per_atom": 35, "band_gap_eV": 1.18, "magnetic_order": "antiferromagnetic"}, "notes_on_the_results": {"notes": ["With 2% less and more volume (steps of 0.02 in ln V), and the shape and atoms relaxed, in the same magnetic order, the pressure changes by +4.14 and −3.76 GPa, which is a bulk modulus of 197 GPa. Each 1% of volume changes a by 0.27%, b by 0.26% and c by 0.47%.", "The r²SCAN gap changes by −32 meV when squeezed and by +32 meV when stretched, so dE/d ln V is 1.59 eV and dE/dP is −8.0 meV per GPa.", "The least direct gap changes by −28 meV when squeezed and by +28 meV when stretched, so its dE/d ln V is 1.41 eV and its dE/dP is −7.1 meV per GPa.", "The integral of the spin density's size, which is 0.14 μB per atom, changes by −0.14% when squeezed and by +0.13% when stretched, so d ln m/d ln V is 0.07.", "The remaining notes are on the crystal's structure and ground state.", "Learned potentials relaxed some other structures of this formula and put them higher, and DFT didn't calculate them, so one may still be lower.", "Without a U, the gap in r²SCAN of a compound with moments on an open d shell can be several times too narrow."]}, "run_times": {"this_property": ["r²SCAN relaxation in a fixed cell, 7 runs (28 atoms, 150 k-points, spin-polarised): from 37 s (2 steps) to 93 s (4 steps) on 16 vCPUs (AMD EPYC), summing to 7.7 min.", "r²SCAN single point with band energies, 3 runs (28 atoms, 150 k-points, bands at 56 k-points, spin-polarised): 36 to 53 s each on 16 vCPUs (AMD EPYC), summing to 2.4 min.", "Together these used 2.7 vCPU-hours."]}}